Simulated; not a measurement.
{"formula": "TeS2O8", "space_group": "C2/m", "property": "refractive index and optical absorption", "method": {"name": "r²SCAN+rVV10 by independent particles, moved to HSE06's gap, without excitons, local fields, phonons or spin–orbit coupling", "program": "dft", "known_error": "In our tests on 54 crystals with direct gaps over 1.2 eV, it missed the refractive index measured below the gap by 3% on average, while Abbe numbers were about a quarter too high, and absorption near the edge was often only half the measured."}, "notes": ["Local fields would lower the index and the absorption most for light polarised perpendicular to its chains. If p, d or f levels of Te form a band edge, spin–orbit coupling mixes them, which can brighten a weak or forbidden transition, though not one that parity forbids, and can shrink the spread between polarisations.", "The onsets share the error of HSE06's gap. In our tests on 150 semiconductors to which it gave 1 to 4 eV, HSE06 missed the measured gap by 0.3 eV on average, and was up to about 1 eV too narrow in ionic ones.", "Coordinates of k are in the reciprocal axes of the conventional cell.", "The remaining notes are on the crystal's structure and ground state.", "The gap in r²SCAN+rVV10 is typically 20 to 30% too narrow, by our tests."], "caution": "Some of these results are doubtful; see the notes after them.", "structure": {"cell": {"a": 9.919, "b": 6.118, "c": 4.952, "beta": 103.39}, "sites": [["Te", "2a", 0, 0, 0], ["S", "4i", 0.2023, 0, 0.6743], ["O", "4i", 0.1683, 0, 0.3615], ["O", "4i", 0.349, 0, 0.7748], ["O", "8j", 0.1292, 0.1923, 0.7712]], "relaxed_in": "r²SCAN+rVV10", "starting_structure": "a calculated one from the Alexandria database"}, "values": {"refractive_index_at_long_wavelengths": 1.96, "electronic_permittivity": 3.84, "refractive_index_at_589_nm": 2.03, "refractive_index_at_589_nm_by_polarisation": {"along b": 1.82, "at 44° from c": 2.05, "at 31° from a": 2.22}, "birefringence_at_long_wavelengths": 0.367, "birefringence_at_589_nm": 0.405, "abbe_number": 16, "onset_of_direct_absorption_at_1_per_μm_eV": 3.22, "onset_above_band_gap_eV": 0.12, "onset_of_direct_absorption_at_10_per_μm_eV": 3.98, "direct_absorption_at_589_nm_per_μm": 0, "efficiency_of_an_ideal_solar_cell_0.5_μm_thick_by_direct_absorption_percent": 2.6}, "ground_state": {"method": "r²SCAN+rVV10", "program": "dft", "energy_above_hull_meV_per_atom": 100, "magnetic_order": "none"}, "notes_on_the_results": {"notes": ["Every transition is moved up by 0.83 eV, which makes the least direct gap 3.12 eV, as in HSE06. The band gap in HSE06 is 3.10 eV, and without phonons nothing is absorbed between the two.", "The transition across r²SCAN+rVV10's least direct gap, at the zone-boundary point k = (0, 0, 0.5), is weak: its Kane energy 2|p|²/m is 0.13 eV, as a mean over polarisations. The first transition at that point whose mean Kane energy is 1 eV or more lies 1.20 eV higher.", "Some polarisation reaches 1 per μm at 3.13 eV, and at 4.05 eV all of them do, a spread of 0.92 eV. The first polarisation lies along b and the last at 17° from c, 90° apart.", "Up to 10 eV, the mean ε₂, smoothed, has 5 peaks, of which the lowest in energy and the most prominent are 3.2 at 4.6 eV, 7.4 at 5.7 eV, 3.7 at 6.5 eV and 3.8 at 7.6 eV.", "Sunlight (AM1.5G) offers 1.4 mA/cm² above the band gap of 3.10 eV, of which a film 500 nm thick on a mirror, with no reflection at its front, absorbs 1.0. With only the radiative loss of a perfect absorber with that gap, a film's efficiency would be 2.6%.", "Spin–orbit coupling, which is left out, narrows the least direct gap by 0.07 eV, and may move the onsets by as much."]}, "run_times": {"this_property": ["HSE06 single point with band energies (11 atoms, 64 k-points, bands at 2 k-points): 18 s on 16 vCPUs (AMD EPYC).", "r²SCAN+rVV10 single point with independent-particle optics, 2 runs (11 atoms, 120 k-points): 17 s (1 k-point for the optics, 17 empty bands) and 5.0 min (33 empty bands) on 4 vCPUs (AMD EPYC).", "Together these used 26 vCPU-minutes."]}}